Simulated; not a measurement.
{"material": "amorphous Sn₇₉Si₁₃Zn₈ oxide", "family": "amorphous oxide semiconductors", "design": {"base": "Sn", "second": "Zn", "second_percent": 8, "third": "Si", "third_percent": 13, "fourth": null, "fourth_percent": 0}, "nominal_atomic_percent": {"O": 65.75, "Si": 4.45, "Sn": 27.05, "Zn": 2.74}, "method": "The learned potential PET-MAD-S 1.6 cooled 6 melts of about 100 atoms (starting temperature 3200 to 3600 K) at 71 to 80 K/ps, with its pressure corrected to DFT's, to 45% of their starting temperature, and then to 300 K in a few ps. r²SCAN+rVV10 then relaxed each glass's atoms and volume at 0 K. Springs kept the hot anions from pairing. So fast a quench leaves more disorder than a real glass has, and the composition may really crystallise or unmix. VASP then calculated the cells in r²SCAN+rVV10 at one k-point, without spin. A cell counts as relaxed if no force is over 0.15 eV/Å. A learned potential proposes how the ions follow a strain or a field, and directions in which it slides are pinned. That can leave one cell's modulus a fifth too high. The moduli are Voigt's averages, an upper bound. Neighbours are counted within 1.32 times the cation's usual distance to its three nearest anions, and their means are over the cations. The mean bond length averages each kind of bond's median. The formation energy is from the elements' crystals and molecules, whose runs had their own cutoff and k-meshes, with no correction. The electrons' responses are plain r²SCAN's. ε∞ is from our DFT code, by perturbation theory on a 3×3×3 mesh, with the cells as VASP had relaxed them. The ions' part of κ is VASP's, with Born charges from a finite field at one k-point. The spectrum is VASP's, of independent electrons on a 3×3×3 mesh, with the empty bands raised by HSE06's shift. Tauc's line is fitted where α is 30,000 to 200,000 per cm, and no gap is given where it ends well below the cells' lowest transitions. The index is at 633 nm, from our DFT code's ε∞, with that spectrum's dispersion.", "check_against_measurements": {"summary": "Against measurements on dense films and bulk glasses of oxides and oxynitrides, this method's mean error, and its root-mean-square error in a change, were: density 1% low and 5% (45 cases); Young's modulus 18% low and 21% (29 cases); index 1% high and 3% (34 cases); dielectric constant κ 3% low and 37% (76 cases); Tauc gap 13% low and 23% (31 cases, and 1 with no value). Over amorphous materials of all sorts, they were 1% high and 2% for 50 bond lengths, and 1% high and 13% for 53 coordination numbers. No formation energy or thermal conductivity was compared. Those cases had ε∞ from VASP's finite field at one k-point, so the index and κ with our DFT code's ε∞ haven't been compared with measurements.", "properties": {"density": {"bar": "met", "least_change_taken_as_resolved": "12%"}, "Young's modulus": {"bar": "missed, with an error in a change of 21% (23% among films), against a bar of 11% and 64% for predicting no change", "least_change_taken_as_resolved": "26%"}, "refractive index": {"bar": "missed, with an error in a change of 4.1% among films, against a bar of 3.5% and 19% for predicting no change", "least_change_taken_as_resolved": "7%"}, "dielectric constant κ": {"bar": "missed, with an error in a change of 37% (45% among films), against a bar of 15% and 90% for predicting no change", "least_change_taken_as_resolved": "57%"}, "mean bond length": {"bar": "missed, with an error in a change of 2.7% among films, against a bar of 2% and 22% for predicting no change", "least_change_taken_as_resolved": "4%"}, "mean coordination number": {"bar": "missed, with an error in a change of 13% (15% among films), against a bar of 10% and 69% for predicting no change", "least_change_taken_as_resolved": "17%"}}}, "density_g_per_cm3": {"mean": 5.906, "standard_error": 0.091, "cells": 6}, "youngs_modulus_gpa": {"mean": 105.941, "standard_error": 7.446, "cells": 6}, "refractive_index": {"mean": 2.034, "standard_error": 0.012, "cells": 4}, "static_dielectric_constant": {"mean": 13.85, "standard_error": 0.761, "cells": 4}, "mean_coordination": {"mean": 5.532, "standard_error": 0.068, "cells": 6}, "mean_bond_length_angstrom": {"mean": 2.024, "standard_error": 0.004, "cells": 6}, "formation_energy_ev_per_atom": {"mean": -1.859, "standard_error": 0.007, "cells": 6}, "reuss_lower_bound_on_youngs_modulus_gpa": 91.662, "neighbours": {"O": {"Si": {"number": 0.277, "median_distance_angstrom": 1.637}, "Sn": {"number": 2.404, "median_distance_angstrom": 2.068}, "Zn": {"number": 0.198, "median_distance_angstrom": 2.031}}, "Si": {"O": {"number": 4.037, "median_distance_angstrom": 1.637}}, "Sn": {"O": {"number": 5.846, "median_distance_angstrom": 2.068}}, "Zn": {"O": {"number": 4.875, "median_distance_angstrom": 2.031}}}, "notes_on_the_results": {"remarks": ["HSE06's highest filled and lowest empty levels at Γ, which may be a defect's, lie 2.81, 2.45, 2.44, 2.44 eV apart in the cells. It puts the six levels on each side of the gap 1.16 eV further apart, on average, than r²SCAN does.", "No Tauc gap is given, since the fitted line ends below the cells' lowest transitions.", "The cells' own indices are 2.050, 2.017, 2.058, 2.011, and those cells' mean density is 5.950 g/cm³."]}, "run_times": ["melt and quench on the learned potential PET-MAD-S 1.6, 6 runs (99 to 102 atoms): 2,406 to 7,042 s each on 16 vCPUs (AMD EPYC).", "r²SCAN response to a field in our DFT code, 4 runs (99 to 102 atoms): 26 to 31 s each on one H100."]}